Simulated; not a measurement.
{"material": "amorphous SiO₂/largely crystalline HfO₂ with an oxide layer of 50% Ge and 50% Lu, at 10.9×10¹⁴ cations/cm²", "family": "thinner and thicker dipole layers between amorphous silica and largely crystalline hafnia", "design": {"dopant": "Ge", "codopant": "Lu", "share": 50, "cations": 12}, "added_cations_1e14_per_cm2": {"Ge": 5.44, "Lu": 5.44}, "method": "Learned potentials made this structure. NEP89 quenched the two films, and PET-MAD relaxed them, and then, with every mass set to 25 u, melted the middle of the stack at 5000 K, held it at 3200 K for 4.5 ps, cooled it to 1400 K in 9 ps and then to 100 K, and relaxed it. r²SCAN at 500 eV (PAW, Γ point, dipole correction) then relaxed it for up to 12 steps, towards 0.12 eV/Å. Atoms tagged 0 stayed where the potentials put them, and those tagged 2 moved as one body. The undoped stacks' and crystalline oxides' values were calculated beforehand in the DFT code, with the same PAW files. A threshold shift is the vacuum step of a blank, which is the same stack with a layer of HfO₂, less this stack's. The blank's layer has as many cations as this one. What HSE06 adds to the blank is taken from a blank with eight. No cell was tested for whether bonds still join the silica to the hafnia.", "check_against_measurements": "At this dose the method failed its check. With La, Al and Y, mean shifts from the blank were 0.37 V off, where predicting no shift gives 0.29, though the three came out in the measured order. From the stack with no layer, which wasn't the check's zero, they were 0.20 V off. The measured values were interpolated or scaled from other doses, and the other elements and quantities are unchecked at this one. No measured shift was compared for Ge. No measured shift was compared for Lu.", "limits": "There is no silicon channel, gate metal or fixed charge, and the layer was put at the interface by hand. The potentials have no explicit long-range electrostatics. PET-MAD's energies favour large dipoles more than r²SCAN's do, so it probably exaggerates differences between layers. The slab's free faces can set its gap. The melt's height is fixed by an assumed volume for each oxide, which the added thickness mostly repeats.", "note": "This is one small glass. Its step scatters from glass to glass by 0.6 to 1.2 V, depending on the layer, so only the mean of many is a prediction. A state's shares are as the DFT code divides it among the atoms, and another division would give other shares.", "zero_of_the_shifts": "The blank only adds HfO₂ to HfO₂, which should shift nothing, yet its vacuum step lies 0.41 ± 0.05 V from that of the stack with no layer, for an unknown cause. So the zero of these shifts is unsure by about that much, and those from the blank were mostly more negative than the measured ones. This layer's mean shift is negative from the blank and positive from the stack with no layer, so the calculation doesn't show which way it moves a threshold.", "threshold_shift_of_all_cells_V": {"mean": -0.181, "standard_error": 0.082, "cells": 127, "mean_from_the_stack_with_no_layer": 0.219}, "r2SCAN": {"vacuum_step_hafnia_less_silica_eV": -1.025, "slab_gap_eV": 3.877, "highest_filled_state_shares": {"Si": 0.0, "O": 0.94, "Hf": 0.05, "Lu": 0.01, "Ge": 0.0}, "lowest_empty_state_shares": {"Si": 0.04, "O": 0.59, "Hf": 0.09, "Lu": 0.06, "Ge": 0.21}, "threshold_shift_V": -0.34, "largest_force_left_eV_per_angstrom": 0.084, "dopants": {"Ge": {"effective_coordination_number": 4.2, "oxygen_bond_angstrom": 1.772, "share_of_its_oxygens_on_Si": 0.5, "share_of_its_oxygens_on_Hf": 0.33}, "Lu": {"effective_coordination_number": 5.16, "oxygen_bond_angstrom": 2.215, "share_of_its_oxygens_on_Si": 0.69, "share_of_its_oxygens_on_Hf": 0.23}}, "Si_O_Si_bridges": 35, "oxygens_on_one_Si": 26, "O_O_bonds": 0}, "structure_from_the_learned_potentials": {"cell_angstrom": [10.5, 10.5, 30.0], "elements": "Si O O O O Si Si O O O Si O Si O O Si Si O Si Si O O O O O O O Si O O Si O O O O O O O Si O Si Si O O Si O Si O O O O Si O O O O Si O O O Si O O Si O O Si O O Si Si Si O O O O Hf O O Hf Hf O O O O O Hf O O O O O Hf O O O Hf O O O O O O Hf O O Hf Hf Hf O O O O O Hf O O Hf Hf Hf O O Hf O O Hf O O O O Hf Hf O O Hf O Hf O Hf Hf O Hf Hf O O Lu O Ge O O O O O Lu Lu O O O O O O Ge Ge O Lu Ge O Ge Ge Lu O O O O Lu O O", "tags": "111110100100100011010101010011010011110010011010100100100001111001011011112111211211121112121122212211112122121221111112222221212122112222122222111111111111111111111111111111111", "positions_angstrom": [[1.316, 7.867, 13.01], [0.796, 8.914, 11.865], [3.003, 8.82, 10.528], [5.444, 0.212, 11.461], [3.681, 8.231, 17.868], [1.683, 9.349, 5.761], [9.111, 6.975, 9.463], [3.358, 4.165, 8.357], [4.925, 0.256, 5.518], [2.521, 0.395, 11.961], [9.61, 0.079, 5.945], [5.833, 0.377, 7.985], [8.07, 3.616, 16.338], [0.012, 7.313, 8.637], [5.95, 8.423, 5.189], [5.747, 9.278, 8.255], [7.736, 2.48, 9.757], [0.16, 7.638, 14.133], [7.364, 8.308, 6.033], [3.5, 3.587, 13.341], [2.105, 6.207, 7.604], [9.558, 6.087, 10.738], [8.967, 1.576, 5.767], [8.4, 3.884, 10.138], [4.511, 8.769, 7.31], [5.5, 8.634, 9.713], [7.072, 8.589, 7.616], [4.584, 9.181, 5.716], [8.403, 1.236, 10.608], [8.789, 5.056, 15.826], [1.116, 0.447, 8.066], [8.544, 2.51, 15.275], [8.209, 4.13, 6.457], [3.106, 8.949, 5.038], [7.651, 6.404, 18.231], [10.455, 4.502, 12.38], [6.148, 2.567, 10.089], [4.415, 2.414, 12.602], [8.014, 2.541, 6.689], [8.266, 6.064, 8.358], [8.473, 9.87, 14.145], [0.682, 6.831, 7.233], [0.907, 7.991, 6.154], [8.055, 0.322, 12.88], [2.154, 2.577, 16.248], [1.533, 2.036, 8.051], [8.88, 1.539, 12.13], [8.243, 2.182, 8.261], [1.578, 5.073, 10.057], [2.145, 10.183, 7.073], [6.48, 2.259, 6.282], [1.797, 9.87, 10.974], [10.131, 0.107, 7.503], [10.202, 5.732, 6.577], [4.303, 4.92, 13.647], [7.892, 6.78, 5.864], [8.597, 5.654, 6.808], [3.987, 2.076, 7.091], [8.492, 9.428, 5.626], [8.299, 8.23, 10.088], [1.35, 5.034, 11.667], [3.806, 6.461, 9.72], [1.728, 6.461, 12.302], [5.31, 1.259, 6.722], [0.48, 10.253, 5.067], [10.384, 1.412, 12.642], [3.064, 2.584, 8.289], [1.15, 10.425, 9.605], [3.551, 1.918, 9.733], [2.675, 5.5, 8.924], [4.252, 7.823, 10.501], [6.113, 10.007, 15.954], [2.022, 3.585, 17.549], [4.892, 0.39, 19.023], [1.936, 9.266, 23.148], [7.264, 7.71, 21.178], [7.451, 9.166, 19.732], [0.009, 5.522, 17.886], [8.935, 9.266, 23.147], [3.546, 9.289, 19.65], [2.034, 6.719, 20.857], [3.687, 8.94, 24.961], [9.352, 8.192, 19.874], [0.08, 1.558, 18.74], [9.011, 4.556, 19.766], [1.932, 1.294, 22.947], [0.087, 3.581, 18.726], [0.256, 5.846, 21.296], [3.622, 5.313, 21.186], [5.435, 4.015, 23.147], [6.663, 2.631, 20.069], [8.936, 4.018, 23.15], [5.485, 6.704, 20.856], [5.304, 5.507, 19.086], [3.685, 1.248, 24.901], [0.184, 6.5, 24.912], [3.687, 10.379, 23.43], [1.383, 7.308, 16.295], [7.186, 6.498, 24.906], [1.937, 4.018, 23.145], [3.749, 7.867, 21.093], [6.91, 10.439, 21.15], [3.666, 0.104, 21.336], [5.436, 1.365, 20.859], [0.188, 3.688, 24.96], [1.604, 8.364, 19.765], [5.435, 7.794, 24.537], [0.185, 10.381, 23.431], [5.63, 7.055, 17.448], [7.184, 3.689, 24.962], [3.786, 2.591, 20.726], [0.185, 8.942, 24.96], [8.933, 1.295, 22.95], [8.662, 10.322, 18.62], [3.403, 4.095, 19.391], [2.435, 5.938, 18.916], [3.913, 6.222, 16.452], [7.094, 4.215, 19.086], [8.856, 6.399, 20.824], [8.935, 7.795, 24.538], [8.937, 6.546, 22.953], [3.687, 6.498, 24.909], [5.435, 2.543, 24.536], [5.433, 1.294, 22.95], [0.185, 1.248, 24.903], [1.96, 1.459, 20.835], [7.184, 8.94, 24.961], [6.69, 4.083, 16.994], [5.433, 6.542, 22.953], [0.342, 9.647, 17.177], [8.936, 2.543, 24.536], [1.935, 7.796, 24.541], [6.291, 8.939, 17.145], [7.036, 5.255, 21.155], [0.186, 5.133, 23.438], [5.436, 9.265, 23.145], [3.686, 5.132, 23.436], [7.186, 1.247, 24.908], [0.151, 9.89, 19.313], [7.186, 5.13, 23.435], [1.934, 6.546, 22.956], [1.936, 2.543, 24.533], [7.187, 10.381, 23.434], [3.685, 3.689, 24.961], [4.62, 3.064, 18.212], [9.471, 0.946, 16.876], [5.79, 1.005, 16.509], [8.763, 4.726, 11.631], [1.508, 3.398, 20.16], [7.649, 10.306, 15.464], [8.787, 3.063, 17.715], [9.108, 7.656, 16.227], [2.184, 0.254, 19.25], [8.033, 6.619, 14.384], [7.066, 9.105, 11.453], [0.374, 0.157, 21.21], [3.093, 1.308, 16.66], [2.688, 3.103, 14.739], [0.626, 2.155, 15.882], [4.98, 7.886, 11.998], [2.735, 8.31, 13.708], [4.552, 1.449, 17.626], [0.146, 8.522, 15.799], [5.642, 8.174, 19.387], [4.051, 9.909, 12.963], [2.596, 6.912, 17.432], [7.703, 5.586, 12.685], [9.111, 6.222, 17.244], [4.817, 1.792, 10.953], [4.367, 6.813, 14.356], [9.954, 9.983, 14.816], [6.225, 6.802, 15.465], [8.446, 3.03, 12.616], [7.918, 8.514, 13.448], [10.336, 2.94, 13.993], [2.315, 3.876, 12.267], [5.156, 9.53, 14.75]]}, "structure_after_r2SCAN": {"cell_angstrom": [10.5, 10.5, 30.0], "elements": "Si O O O O Si Si O O O Si O Si O O Si Si O Si Si O O O O O O O Si O O Si O O O O O O O Si O Si Si O O Si O Si O O O O Si O O O O Si O O O Si O O Si O O Si O O Si Si Si O O O O Hf O O Hf Hf O O O O O Hf O O O O O Hf O O O Hf O O O O O O Hf O O Hf Hf Hf O O O O O Hf O O Hf Hf Hf O O Hf O O Hf O O O O Hf Hf O O Hf O Hf O Hf Hf O Hf Hf O O Lu O Ge O O O O O Lu Lu O O O O O O Ge Ge O Lu Ge O Ge Ge Lu O O O O Lu O O", "tags": "111110100100100011010101010011010011110010011010100100100001111001011011112111211211121112121122212211112122121221111112222221212122112222122222111111111111111111111111111111111", "positions_angstrom": [[1.393, 7.758, 12.873], [0.836, 8.797, 11.751], [3.031, 8.83, 10.413], [5.428, 0.171, 11.406], [3.805, 8.005, 17.45], [1.683, 9.349, 5.761], [9.113, 6.982, 9.444], [3.358, 4.165, 8.357], [4.925, 0.256, 5.518], [2.513, 0.321, 11.96], [9.61, 0.079, 5.945], [5.833, 0.377, 7.985], [8.207, 3.385, 16.017], [0.012, 7.313, 8.637], [5.95, 8.423, 5.189], [5.747, 9.278, 8.255], [7.71, 2.469, 9.731], [0.202, 7.396, 13.924], [7.364, 8.308, 6.033], [3.537, 3.534, 13.19], [2.105, 6.207, 7.604], [9.53, 6.1, 10.728], [8.967, 1.576, 5.767], [8.444, 3.846, 10.066], [4.511, 8.769, 7.31], [5.524, 8.594, 9.694], [7.072, 8.589, 7.616], [4.584, 9.181, 5.716], [8.294, 1.169, 10.55], [8.983, 4.817, 15.536], [1.116, 0.447, 8.066], [8.719, 2.249, 15.007], [8.209, 4.13, 6.457], [3.106, 8.949, 5.038], [7.801, 6.089, 17.978], [10.472, 4.528, 12.334], [6.126, 2.6, 10.055], [4.432, 2.318, 12.534], [8.014, 2.541, 6.689], [8.266, 6.064, 8.358], [8.658, 9.705, 13.937], [0.682, 6.831, 7.233], [0.907, 7.991, 6.154], [8.107, 0.249, 12.806], [2.286, 2.352, 16.011], [1.533, 2.036, 8.051], [8.888, 1.476, 12.027], [8.243, 2.182, 8.261], [1.536, 5.029, 9.989], [2.145, 10.183, 7.073], [6.48, 2.259, 6.282], [1.813, 9.827, 10.93], [10.131, 0.107, 7.503], [10.202, 5.732, 6.577], [4.346, 4.876, 13.367], [7.892, 6.78, 5.864], [8.597, 5.654, 6.808], [3.987, 2.076, 7.091], [8.492, 9.428, 5.626], [8.327, 8.266, 10.017], [1.376, 4.975, 11.596], [3.806, 6.434, 9.723], [1.901, 6.378, 12.18], [5.31, 1.259, 6.722], [0.48, 10.253, 5.067], [10.427, 1.313, 12.399], [3.064, 2.584, 8.289], [1.144, 10.426, 9.597], [3.543, 1.883, 9.713], [2.675, 5.5, 8.924], [4.255, 7.812, 10.466], [6.348, 9.696, 15.794], [2.183, 3.291, 17.34], [4.978, 0.069, 18.648], [2.035, 8.928, 22.761], [7.36, 7.398, 20.758], [7.526, 8.828, 19.266], [0.147, 5.236, 17.665], [9.034, 8.928, 22.759], [3.634, 8.966, 19.304], [2.135, 6.395, 20.482], [3.786, 8.602, 24.573], [9.456, 7.871, 19.456], [0.197, 1.307, 18.525], [9.098, 4.198, 19.513], [2.031, 0.955, 22.559], [0.18, 3.316, 18.53], [0.347, 5.557, 20.898], [3.744, 4.991, 20.822], [5.534, 3.676, 22.759], [6.772, 2.288, 19.698], [9.035, 3.68, 22.762], [5.565, 6.388, 20.503], [5.416, 5.193, 18.715], [3.784, 0.909, 24.513], [0.283, 6.161, 24.524], [3.786, 10.041, 23.043], [1.444, 7.006, 16.033], [7.285, 6.16, 24.519], [2.036, 3.68, 22.758], [3.818, 7.55, 20.76], [6.984, 10.08, 20.719], [3.766, -0.221, 20.958], [5.542, 1.019, 20.483], [0.287, 3.35, 24.572], [1.71, 8.027, 19.368], [5.534, 7.455, 24.149], [0.284, 10.043, 23.044], [5.73, 6.737, 17.162], [7.283, 3.35, 24.574], [3.888, 2.237, 20.296], [0.284, 8.603, 24.572], [9.032, 0.956, 22.562], [8.794, 10.057, 18.303], [3.544, 3.79, 19.03], [2.626, 5.667, 18.555], [4.05, 5.964, 16.104], [7.198, 3.883, 18.747], [8.942, 6.097, 20.441], [9.034, 7.456, 24.15], [9.036, 6.207, 22.565], [3.786, 6.16, 24.521], [5.534, 2.204, 24.149], [5.532, 0.955, 22.563], [0.284, 0.91, 24.516], [2.046, 1.16, 20.446], [7.283, 8.601, 24.574], [6.814, 3.867, 16.619], [5.532, 6.203, 22.566], [0.525, 9.446, 16.885], [9.035, 2.204, 24.148], [2.034, 7.457, 24.153], [6.554, 8.659, 17.016], [7.117, 4.938, 20.78], [0.285, 4.795, 23.05], [5.536, 8.926, 22.757], [3.785, 4.793, 23.048], [7.285, 0.908, 24.52], [0.246, 9.554, 19.006], [7.285, 4.792, 23.047], [2.033, 6.207, 22.568], [2.035, 2.204, 24.145], [7.286, 10.042, 23.046], [3.784, 3.35, 24.573], [4.796, 2.788, 17.84], [9.609, 0.724, 16.627], [5.986, 0.719, 16.237], [8.772, 4.681, 11.552], [1.629, 3.151, 19.901], [7.882, 10.009, 15.32], [8.884, 2.831, 17.42], [9.25, 7.449, 16.065], [2.281, -0.058, 18.886], [8.219, 6.481, 14.169], [7.084, 9.107, 11.375], [0.491, -0.196, 20.869], [3.275, 1.071, 16.244], [2.752, 3.059, 14.577], [0.771, 1.918, 15.654], [4.969, 7.855, 11.96], [2.755, 8.284, 13.623], [4.694, 1.171, 17.286], [0.283, 8.299, 15.566], [5.655, 7.842, 19.06], [4.07, 9.948, 13.002], [2.736, 6.651, 17.084], [7.598, 5.464, 12.534], [9.275, 5.96, 16.993], [4.835, 1.747, 10.885], [4.563, 6.779, 14.05], [10.158, 9.785, 14.531], [6.398, 6.637, 15.213], [8.526, 2.977, 12.509], [8.071, 8.381, 13.219], [10.524, 2.815, 13.796], [2.283, 3.752, 12.166], [5.361, 9.208, 14.607]]}, "run_times": ["melt and quench of 2 cells with the learned potential PET-MAD, 64 runs (177 atoms): 4,263 to 6,006 s each on 4 vCPUs (AMD EPYC).", "r²SCAN relaxation, 127 runs (177 atoms): 154 to 1,325 s each on 16 vCPUs (AMD EPYC, Intel Xeon).", "HSE06 single point, 4 runs (177 atoms): 616 to 988 s each on 16 vCPUs (AMD EPYC, Intel Xeon).", "r²SCAN relaxation (177 atoms): 655 s on 16 vCPUs (Intel Xeon)."]}